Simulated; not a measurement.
{"formula": "RhIrP", "space_group": "F-43m", "property": "Bader charges", "method": {"name": "r²SCAN, with Bader's analysis of the density", "program": "our DFT code", "known_error": "In our tests on over 100 crystals, our DFT code's and VASP's mean charges of an element differed by 0.01 e in the median, and by about 0.3 e at most, in perchlorates, where our DFT code's match a calculation with all the electrons."}, "notes": ["A Bader charge is not an oxidation state: in a salt it's usually smaller, and in an alloy it also counts how the atoms share the space.", "Our own script averages the atoms' charges, and gives any maximum of the density on a bond between two like atoms of a non-metal or metalloid to those atoms.", "Electrons between the atoms, as in an electride, count as an atom's unless the density has a maximum there.", "The values leave out spin–orbit coupling."], "values": {"mean_charges_e": {"Rh": 0.01, "Ir": -0.22, "P": 0.21}, "mean_basin_volumes_Å3": {"Rh": 14.4, "Ir": 16.9, "P": 10.8}}, "structure": {"cell": {"a": 5.526}, "sites": [["Rh", "4a", 0, 0, 0], ["Ir", "4b", 0.5, 0.5, 0.5], ["P", "4c", 0.25, 0.25, 0.25]], "relaxed_in": "r²SCAN", "starting_structure": "a calculated one from the Alexandria database"}, "ground_state": {"method": "r²SCAN", "program": "our DFT code", "energy_above_hull_meV_per_atom": 0, "magnetic_order": "none"}, "run_times": {"this_property": ["Our DFT code, r²SCAN single point with Bader charges (3 atoms, 17×17×17 k-mesh): 10 s on 4 vCPUs (AMD EPYC)."]}}